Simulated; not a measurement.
{"formula": "CsScMo2O8", "space_group": "P-3m1", "property": "point defect", "of": {"defect": "interstitial O"}, "method": {"name": "r²SCAN supercell at one k-point, searched from several starting structures in PBEsol, relaxed in VASP, given its energies by single points in our DFT code, corrected for its size, and set against HSE06's band edges", "program": "VASP 6.6.1 for the supercells' structures, with our DFT code for their energies, our DFT code for the band edges and the permittivity, and pydefect 0.10.1 for the correction", "known_error": "This sort of defect wasn't checked systematically, but donors' levels deeper than 0.1 eV were 0.4 eV from measured ones on average, and anion vacancies' 0.6 eV; formation energies were 0.5 eV off for Schottky and Frenkel pairs, nearly all in halides, and a like calculation of neutral oxygen vacancies was 0.8 eV off. All those tests but the oxygen vacancies' had VASP's energies for the supercells, and not our DFT code's. The cells weren't relaxed again in our DFT code, which would usually change the energies only slightly. A capture's relaxation and emission peak are more sensitive to that."}, "notes": ["Charges from +2 to −2 were calculated, in a supercell of 48 atoms whose images lie 10.0 Å apart. There, at one mean-value k-point, away from Γ, VASP relaxed 16 defect structures with PBEsol, and then, with r²SCAN, the best at each charge that the defect held. A relaxation stops, often at its first step in the second functional, once it is predicted to gain under 4 meV more in the first or 8 meV in the second, and that gain is counted. One that runs out of steps may have up to 50 meV left. The size correction (after Kumagai and Oba) uses a static permittivity of 5.5 to 8.4 by axis.", "The remaining notes are on the crystal's structure and ground state.", "In a wide-gap oxide of Ti, V, Nb, Ta, Mo or W, the gap in r²SCAN is typically 0 to 15% below the measured edge of absorption, by our tests."], "caution": "Some of these results are doubtful; see the notes after them.", "structure": {"cell": {"a": 5.837, "c": 8.083}, "sites": [["Cs", "1a", 0, 0, 0], ["Sc", "1b", 0, 0, 0.5], ["Mo", "2d", "1/3", "2/3", 0.2777], ["O", "2d", "1/3", "2/3", 0.0646], ["O", "6i", 0.1662, 0.8338, 0.3464]], "relaxed_in": "r²SCAN", "starting_structure": "a calculated one from the Materials Cloud three-dimensional crystals database, as copied in the data set Massive Atomic Diversity"}, "values": {"host_band_gap_eV": 5.21, "stable_charges": [2, 1, 0, -1, -2], "transition_levels": [{"charges": "+2/+1", "above_valence_band_eV": 0.47, "below_conduction_band_eV": 4.74}, {"charges": "+1/0", "above_valence_band_eV": 1.59, "below_conduction_band_eV": 3.62}, {"charges": "0/-1", "above_valence_band_eV": 3.39, "below_conduction_band_eV": 1.81}, {"charges": "-1/-2", "above_valence_band_eV": 3.48, "below_conduction_band_eV": 1.72}], "formation_energy_with_fermi_level_at_valence_band_top_eV": {"+2": 0.22, "+1": 0.69, "0": 2.27, "-1": 5.67, "-2": 9.15}, "formation_energy_with_fermi_level_in_mid_gap_eV": 2.27, "growth_for_these_energies": {"favours_the_defect": "most", "chemical_potentials_from_elements_at_0_K_eV": {"O": -1.1}, "in_equilibrium_with": ["O₂ gas at 1000 K and 1 bar"]}, "opposite_growth": {"chemical_potentials_from_elements_at_0_K_eV": {"O": -2.65}, "in_equilibrium_with": ["solid MoO₂ from the Materials Project", "solid Sc₂O₃ from the Materials Project", "solid Cs₂MoO₄ from the Materials Project"], "adds_to_formation_energy_eV": 1.55}, "unpaired_electrons": {"+2": 0, "+1": 1, "0": 0, "-1": 1, "-2": 0}, "capture_of_a_carrier": {"charge_before": -1, "captures": "hole", "zero_phonon_line_eV": 3.39, "relaxation_energy_eV": 2.46, "mean_phonon_energy_meV": null, "huang_rhys_factor": null, "classical_barrier_to_nonradiative_capture_eV": null, "emission_peak_if_radiative_eV": 0.93, "emission_width_at_300_K_eV": 0.9}}, "ground_state": {"method": "r²SCAN", "program": "our DFT code", "energy_above_hull_meV_per_atom": 0, "magnetic_order": "none"}, "notes_on_the_results": {"notes": ["Aligned by the mean electrostatic potential, HSE06's valence-band top lies 0.69 eV below r²SCAN's, and its conduction-band bottom 0.39 eV above r²SCAN's, whose gap is 4.13 eV with the supercell's settings. Unless it is said below, a deep level stays put while those edges move, so its depth changes by that edge's shift.", "The formation energies and levels are from single points in our DFT code with r²SCAN, at the same k-point, on the structures that VASP relaxed: the perfect cell's and the defect's at charges of +2, +1, 0, −1 and −2. The elements' energies are our DFT code's too, as the chemical potentials are. The structures, the spins, the orbitals that decide which states count and the relaxation that follows a capture are VASP's. So are r²SCAN's own gap and band edges above, and the energy by which the perfect crystal traps a carrier, which therefore compares only roughly with the energies here.", "At a charge of −2, it has 2 Mo at 1.97 to 2.33 Å and 1 Sc at 2.10 Å, and 2 O atoms have moved 0.8 to 1.0 Å off their sites. At a charge of −1, with one unpaired electron and 92% of the atoms' spin on two O, it has 1 Mo at 1.95 Å, 1 O at 2.05 Å and 1 Sc at 2.14 Å, and one O atom has moved 0.9 Å away from it. At a charge of 0, it has 1 O at 1.51 Å. At a charge of +1, with one unpaired electron and 92% of the atoms' spin on two O, it has 1 O at 1.38 Å. At a charge of +2, it has 2 O at 1.43 to 1.49 Å, and 2 O atoms have moved 0.7 Å off their sites.", "From its element at 0 K, whatever else that would form, it costs 1.10 eV less.", "At a charge of −1 the defect can capture a hole from the valence-band top, which frees 3.39 eV. The atoms then rearrange, by 24.7 amu^½ Å in mass-weighted distance, and give 2.46 eV to phonons, so the emission peaks at 0.93 eV. Of that relaxation, 0.34 eV is the correction for the cell's size, mostly for the ions' polarisation beyond it. The motion and its forces are only those within the cell. An atom moves by 1.5 Å or more, so that distance is too long if a like site lies nearer. By the forces that set off that motion, the phonons' mean energy is 34 meV, and so the Huang–Rhys factor is 73. That makes the band 0.68 eV wide at half its height in the cold, and 0.90 eV at 300 K. The two states' parabolas cross 0.09 eV up, which is the classical barrier to capture without light. Any error in HSE06's gap passes into these energies. One pair of parabolas doesn't describe so long a move, so the phonons' energy, the Huang–Rhys factor and the barrier can't be trusted. The hole is taken from its band's edge, though by this method it first traps itself in this crystal, by 0.67 eV, which would lower the zero-phonon line by as much. In our tests in GaN, this method's emission peaks were 0.15 to 0.9 eV too low.", "O₂ is taken as no richer than at 1000 K and 1 bar, and all else is at 0 K. With the Fermi level less than 0.63 eV below the conduction-band bottom its energy is below zero, so it would form until it had pushed the Fermi level back.", "The level (+2/+1) lies inside r²SCAN's own valence band, and would leave the gap if it moved with that edge to HSE06's. By this method, the last hole at a charge of +2 is bound hardly more deeply, if at all, than one that traps itself in the perfect crystal, which gains 0.67 eV with its self-interaction avoided. So it may belong or pass to the host, and that charge may not be stable. The charge −1 is stable by only 0.05 eV, which is within this method's error, so it may not be stable at all. Each charge's spin was chosen at a k-point that splits degenerate levels, and in PBEsol unless another came close there, so a higher one may be the true one. Only its likeliest places were calculated, so a lower one may have been missed. Only the nearest neighbours are listed, so longer bonds may be left out. In such a compound of Mo, HSE06's gap may be too wide as well as too narrow, and the levels' depths err with it. The edges' error also passes into the formation energies of charged states, and of those with a shallow or localised carrier."]}, "run_times": {"this_property": ["Our DFT code, r²SCAN single point (12 atoms, 48 k-points): 6 s on 4 vCPUs (AMD EPYC).", "Our DFT code, HSE06 single point (12 atoms, 36 k-points): 18 s on 16 vCPUs (AMD EPYC).", "Our DFT code, r²SCAN single point with band energies (12 atoms, 100 k-points, bands at 4 k-points): 7 s on 4 vCPUs (AMD EPYC).", "Our DFT code, r²SCAN DFPT Γ-point phonons, permittivity and Born charges with their ground state (12 atoms, 48 k-points, further k-points of its own for the field's response): 25 s on 16 vCPUs (AMD EPYC).", "pydefect, finite-size charge corrections, 16 runs: 2 to 4 s each on 4 vCPUs, summing to 39 s.", "Our DFT code, r²SCAN single point, 6 runs (1 k-point): from 15 s (48 atoms) to 53 s (49 atoms, spin-polarised, charged cell) on 4 vCPUs (Intel Xeon), summing to 3.4 min.", "Its runs, timed or not, include those on the perfect crystal, and any on an element, but not those behind its hull of competing phases."]}}